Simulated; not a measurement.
{"formula": "FeH2I5", "space_group": "P2_1/m", "property": "relaxed structure and formation energy", "method": {"name": "r²SCAN+U+rVV10 (U = 2.5 eV on Fe)", "program": "dft", "known_error": "On molecular and organic crystals with hydrogen in our tests, none with a Hubbard U, it put 14 formation energies 0.1 eV per atom below their measured enthalpies, and made volumes 5% too small, on average. Its competing phases and elements may have used any of our builds. Put on one zero, their energies agreed within 0.13 meV per atom in nine of ten, but about one magnetic run in fifty ended in another state."}, "notes": ["The values with spin–orbit coupling rest on a further run, with no atom moved and the spins started along c. All the others leave it out.", "The hull is built from a list of measured and predicted phases of these elements, in the same method. Most of those were relaxed by a learned potential and then loosely by DFT, which in a few left the potential's cell as it was.", "The energies of the metals with a U, and of O₂, F₂ and Cl₂, each have a shift that is fitted to measured formation enthalpies.", "The formation energy leaves out zero-point energy, which matters with so much hydrogen.", "A label such as I1 counts that element's sites, in the structure's order.", "The formation energy is relative to Fe's fitted energy, H₂ molecules and solid I₂.", "Our list of phases has no other structure of this formula, so none was compared.", "Its gap is called direct or indirect in the zone of the magnetic cell, which is twice as large as the crystal's primitive cell and folds its bands.", "In our tests on five chlorides and bromides, the gap in r²SCAN with a U was up to 1.5 eV too narrow.", "With spin–orbit coupling a gap in r²SCAN+U+rVV10 is usually too narrow, so it needn't be nearer the real one than the gap without.", "r²SCAN+U+rVV10 can choose the wrong magnetic order, or give one to a crystal that really has none."], "caution": "Some of these results are doubtful; see the notes after them.", "values": {"formation_energy_eV_per_atom": -0.067, "energy_above_hull_meV_per_atom": 94, "band_gap_eV": 1.09, "gap_is_direct": false, "least_direct_gap_eV": 1.26, "density_g_per_cm3": 4.04, "volume_Å3_per_atom": 35.56, "magnetic_order": "antiferromagnetic", "kind_of_order_is_decided_in_this_method": true, "net_moment_μB_per_formula_unit": 0.0, "formation_energy_with_spin_orbit_eV_per_atom": -0.058, "band_gap_with_spin_orbit_eV": 0.99, "dimensions_of_bonding": 1, "is_polar": false, "nearest_neighbours_Å": {"H–I": 1.62, "Fe–I": 2.49}, "neighbours": {"Fe": "4 I (2 at 2.49 and 2 at 2.66 Å) [FeI₄ tetrahedron, angles 103 to 111°]", "H": "1 I at 1.62 Å, facing 1 I at 3.07 Å (I–H···I 145°)", "I1": "2 Fe at 2.66 Å (103° apart)", "I2": "1 Fe at 2.49 Å", "I3": "1 H at 1.62 Å"}, "lowest_mixture_of_other_formulas": [{"formula": "FeI2", "space_group": "C2/m", "share_of_atoms": 0.375, "formation_energy_eV_per_atom": -0.431, "structure_is_from": "the Materials Project"}, {"formula": "I2", "share_of_atoms": 0.375}, {"formula": "H2", "share_of_atoms": 0.25}], "energy_above_that_mixture_meV_per_atom": 94}, "structure": {"cell": {"a": 4.167, "b": 19.706, "c": 7.125, "beta": 103.51}, "sites": [["Fe", "2e", 0.1548, 0.25, 0.3941], ["H", "4f", 0.3882, 0.5539, 0.0956], ["I", "2e", 0.7504, 0.25, 0.6337], ["I", "4f", 0.0816, 0.1457, 0.1908], ["I", "4f", 0.2953, 0.052, 0.722]], "relaxed_in": "r²SCAN+U+rVV10 (U = 2.5 eV on Fe)", "before_relaxation": {"source": "a calculated one from the Alexandria database", "space_group": "Cmcm", "cell": {"a": 4.375, "b": 14.918, "c": 20.68}, "sites": [["Fe", "4c", 0, 0.1806, 0.25], ["H", "8f", 0, 0.4573, 0.0717], ["I", "4c", 0, 0.7854, 0.25], ["I", "8f", 0, 0.0883, 0.1495], ["I", "8f", 0, 0.3522, 0.0498]]}}, "notes_on_the_results": {"notes": ["DFT reaches this structure both by itself and after a learned potential has taken the relaxation's first steps. No distortion of lower symmetry was looked for, except any that an order of spins or orbitals brings, so the crystal may be unstable against one.", "The crystal's relaxation began in space group Cmcm with 16 atoms in the primitive cell, and didn't keep that symmetry.", "Through its 4 I, Fe shares corners with 2 Fe (Fe–I–Fe 103°).", "The strongest bonds, judged by their lengths, form chains and separate HI groups, and the shortest contact between those is H–H at 2.80 Å. That joins two of one kind of part, and not parts of different kinds.", "Occupations of the d shells' natural orbitals, out of 1 for each spin, with U = 2.5 eV on Fe: Fe, majority 1.00 × 5 and minority 0.35, 0.31, 0.28, 0.17, 0.08.", "Its band edges weren't searched for again with spin–orbit coupling, so its gap with that may be too wide."]}, "run_times": {"relaxation_and_ground_state": ["The learned potential PET-OMat, first guess at the structure, which DFT may not use (16 atoms): 8 s on 4 vCPUs (AMD EPYC).", "r²SCAN+U+rVV10 single point, 27 runs (spin-polarised): from 8 s (16 atoms, 40 k-points, light settings) to 70 s (16 atoms, 96 k-points) on 16 vCPUs, summing to 11 min.", "r²SCAN+U+rVV10 single point, 2 runs (16 atoms): 30 s (40 k-points, light settings) and 38 s (24 k-points, spin-polarised) on 4 vCPUs (Intel Xeon).", "r²SCAN+U+rVV10 relaxation, 11 runs (spin-polarised): from 15 s (16 atoms, 40 k-points, 2 steps) to 4.5 min (32 atoms, 18 k-points, 23 steps) on 16 vCPUs, summing to 13 min.", "r²SCAN+U+rVV10 single point with band energies, 4 runs (32 atoms, spin-polarised): from 27 s (6 k-points, bands at 12 k-points) to 1.7 min (48 k-points, bands at 35 k-points) on 16 vCPUs, summing to 3.5 min.", "r²SCAN+U+rVV10+SOC single point with band energies (32 atoms, 6 k-points, bands at 12 k-points): 51 s on 16 vCPUs (AMD EPYC).", "Together these used 7.7 vCPU-hours."]}}